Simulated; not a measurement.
{"formula": "Mg2Ir3Si", "space_group": "Cmmm", "property": "Mössbauer parameters", "of": {"nucleus": "193Ir"}, "method": {"name": "r²SCAN", "program": "dft", "known_error": "These runs use's own PAW data, which differ from the ground state's."}, "notes": ["Spin–orbit coupling is left out, which can move the gradients at and beside Ir. In our tests it moved some heavy elements' by next to nothing, and Bi's in Bi₂Se₃ by over half.", "Where the asymmetry is near 1, the signs and Vzz's axis say little."], "values": {"sites": {"Ir1": {"isomer_shift_mm_per_s": -0.74, "quadrupole_splitting_mm_per_s": -1.38, "Vzz_1e21_V_per_m2": -8.1, "asymmetry": 0.81, "Vzz_axis": "along b"}, "Ir2": {"isomer_shift_mm_per_s": -0.3, "quadrupole_splitting_mm_per_s": -1.17, "Vzz_1e21_V_per_m2": -6.79, "asymmetry": 0.88, "Vzz_axis": "along c"}}, "mean_isomer_shift_mm_per_s": -0.45}, "structure": {"cell": {"a": 4.333, "b": 12.821, "c": 3}, "sites": [["Mg", "4i", 0, 0.3281, 0], ["Ir", "2c", 0.5, 0, 0.5], ["Ir", "4j", 0, 0.1522, 0.5], ["Si", "2a", 0, 0, 0]], "relaxed_in": "r²SCAN", "starting_structure": "a guess, made by putting other elements into another crystal's structure, and relaxing or resizing it with learned potentials"}, "ground_state": {"method": "r²SCAN", "program": "dft", "energy_above_hull_meV_per_atom": 0, "magnetic_order": "none"}, "notes_on_the_results": {"notes": ["The parameters are for atoms at rest. Velocities are for the γ ray of 73 keV. The splitting has the sign of eQVzz, for the ground level's tabulated quadrupole moment Q of +751 mb (Stone, IAEA, INDC(NDS)-0833, 2021). A site's number counts its element's sites in the structure's order.", "By Löwdin's projections in the DFT code, Ir1's d orbitals hold 8.32 electrons, and dxy + dx²−y² − (dxz + dyz)/2 − dz² is −0.23, with z along the axis of Vzz; Ir2's d orbitals hold 8.44 electrons, and dxy + dx²−y² − (dxz + dyz)/2 − dz² is +0.03, with z along the axis of Vzz. These counts move charge from anions to cations, so they compare only between sites with like neighbours, and to about 0.03 electron. A positive imbalance makes Vzz more positive, but uneven p orbitals, which aren't counted, often outweigh it.", "The isomer shift is against Ir metal, from the density at the nucleus by a straight line that is fitted to the measured shifts of 7 sites. So few sites make the known error itself unsure, and five of them are complex ions, which we calculated in salts of our own choice."]}, "run_times": {"this_property": ["r²SCAN single point with electric field gradients (6 atoms, 4,800 k-points): 96 s on 4 vCPUs (Intel Xeon).", "r²SCAN single point with electric field gradients on a coarser k-mesh as a check (6 atoms, 2,100 k-points): 42 s on 4 vCPUs (Intel Xeon).", "r²SCAN single point (6 atoms, 1,080 k-points): 19 s on 4 vCPUs (AMD EPYC).", "Together these used 10 vCPU-minutes."]}}